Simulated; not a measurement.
{"material": "amorphous Si₅₈Ge₃₀Zr₁₂ oxide", "family": "silicate glasses and oxynitrides", "design": {"base": "Si", "second": "Ge", "second_percent": 30, "third": "Zr", "third_percent": 12, "fourth": null, "fourth_percent": 0, "nitrogen": 0}, "nominal_atomic_percent": {"Ge": 10.0, "O": 66.67, "Si": 19.33, "Zr": 4.0}, "method": "One cell of this glass, which learned potentials quenched from the melt and DFT then relaxed. One cell's values scatter about the glass's. Springs kept the hot anions from pairing. So fast a quench leaves more disorder than a real glass has, and the composition may really crystallise or unmix. VASP then calculated the cells in r²SCAN+rVV10 at one k-point, without spin. A cell counts as relaxed if no force is over 0.15 eV/Å. A learned potential proposes how the ions follow a strain or a field, and directions in which it slides are pinned. That can leave one cell's modulus a fifth too high. The moduli are Voigt's averages, an upper bound. Neighbours are counted within 1.32 times the cation's usual distance to its three nearest anions, and their means are over the cations. The mean bond length averages each kind of bond's median. The formation energy is from the elements' crystals and molecules, whose runs had their own cutoff and k-meshes, with no correction. The electrons' responses are plain r²SCAN's. The spectrum is of independent electrons on a finer mesh, with the empty bands raised by HSE06's shift. Tauc's line is fitted where α is 30,000 to 200,000 per cm, and no gap is given where it ends well below the cells' lowest transitions. The index is at 633 nm, from ε∞ in a finite field, with that spectrum's dispersion.", "check_against_measurements": {"summary": "Against measurements on dense films and bulk glasses of oxides and oxynitrides, this method's mean error, and its root-mean-square error in a change, were: density 1% low and 5% (45 cases); Young's modulus 18% low and 21% (29 cases); index 1% high and 3% (34 cases); dielectric constant κ 3% low and 37% (76 cases); Tauc gap 13% low and 23% (31 cases, and 1 with no value). Over amorphous materials of all sorts, they were 1% high and 2% for 50 bond lengths, and 1% high and 13% for 53 coordination numbers. No formation energy or thermal conductivity was compared.", "properties": {"density": {"bar": "met", "least_change_taken_as_resolved": "12%"}, "Young's modulus": {"bar": "missed, with an error in a change of 21% (23% among films), against a bar of 11% and 64% for predicting no change", "least_change_taken_as_resolved": "26%"}, "refractive index": {"bar": "missed, with an error in a change of 4.1% among films, against a bar of 3.5% and 19% for predicting no change", "least_change_taken_as_resolved": "7%"}, "dielectric constant κ": {"bar": "missed, with an error in a change of 37% (45% among films), against a bar of 15% and 90% for predicting no change", "least_change_taken_as_resolved": "57%"}, "Tauc gap": {"bar": "missed, with an error in a change of 23%, against a bar of 9% and 39% for predicting no change", "least_change_taken_as_resolved": "26%"}, "mean bond length": {"bar": "missed, with an error in a change of 2.7% among films, against a bar of 2% and 22% for predicting no change", "least_change_taken_as_resolved": "4%"}, "mean coordination number": {"bar": "missed, with an error in a change of 13% (15% among films), against a bar of 10% and 69% for predicting no change", "least_change_taken_as_resolved": "17%"}}}, "atoms_in_the_cell": {"Ge": 10, "O": 66, "Si": 19, "Zr": 4}, "density_g_per_cm3": 2.739, "youngs_modulus_gpa": 42.463, "mean_coordination": 4.061, "mean_bond_length_angstrom": 1.709, "formation_energy_ev_per_atom": -2.646, "static_dielectric_constant": 4.647, "refractive_index": 1.531, "tauc_gap_ev": 6.151, "bulk_modulus_gpa": 30.452, "shear_modulus_gpa": 16.749, "electronic_dielectric_constant": 2.309, "hse06_gap_between_levels_at_gamma_ev": 5.828, "failures": [], "structure_from_the_learned_potential": {"cubic_cell_side_angstrom": 11.77, "positions_angstrom": {"Ge": [[4.619, 1.192, 4.94], [6.878, 0.304, 7.991], [10.903, 0.305, 2.342], [5.089, 7.842, 11.136], [6.398, 7.632, 5.534], [2.218, 8.395, 10.526], [7.397, 3.696, 10.703], [8.159, 0.803, 11.058], [10.754, 7.73, 11.194], [3.462, 9.129, 5.677]], "O": [[2.715, 7.6, 9.044], [10.091, 1.812, 2.001], [10.134, 9.344, 11.441], [2.863, 3.949, 2.877], [3.249, 9.381, 3.959], [7.07, 0.888, 9.66], [0.734, 7.795, 11.267], [7.065, 4.127, 9.017], [2.394, 7.922, 6.289], [6.419, 10.404, 7.976], [9.916, 7.974, 6.976], [9.996, 9.07, 4.473], [5.72, 1.531, 7.663], [7.942, 9.776, 10.055], [9.91, 10.68, 2.31], [1.276, 2.471, 4.36], [7.415, 11.656, 0.551], [9.644, 4.346, 1.434], [1.099, 0.498, 6.19], [2.103, 0.633, 11.255], [0.254, 11.722, 1.093], [9.22, 6.568, 4.949], [8.093, 5.205, 11.256], [8.588, 2.488, 11.215], [8.329, 2.036, 4.86], [4.951, 2.602, 3.999], [5.846, 3.013, 11.105], [0.315, 3.594, 2.153], [3.21, 10.599, 6.581], [3.829, 4.581, 5.231], [2.25, 0.374, 8.499], [5.243, 4.928, 2.85], [1.73, 5.727, 7.483], [10.837, 2.112, 5.836], [3.698, 3.313, 8.635], [6.196, 7.095, 3.894], [5.142, 10.458, 2.403], [5.045, 8.504, 6.113], [7.615, 5.997, 1.906], [8.527, 11.272, 4.432], [10.293, 7.261, 9.551], [7.878, 9.289, 2.817], [4.295, 0.349, 10.034], [0.473, 8.142, 8.006], [9.605, 11.756, 10.494], [10.146, 3.676, 3.889], [6.179, 8.261, 0.64], [7.763, 8.69, 5.672], [7.453, 4.776, 4.2], [9.058, 4.177, 6.186], [8.21, 0.399, 6.881], [3.515, 1.448, 6.299], [6.169, 0.408, 5.161], [2.661, 10.9, 1.739], [2.075, 1.676, 1.913], [5.486, 6.337, 10.387], [7.075, 7.845, 8.481], [10.332, 9.79, 8.836], [4.685, 5.847, 7.63], [3.438, 7.973, 11.7], [2.296, 10.092, 10.161], [3.608, 0.183, 3.951], [7.089, 6.126, 6.399], [5.355, 9.17, 9.999], [11.57, 0.348, 3.954], [9.917, 6.777, 0.607]], "Si": [[9.519, 10.174, 10.191], [4.218, 4.044, 3.764], [8.816, 5.606, 0.879], [0.321, 1.371, 5.092], [1.833, 7.325, 7.696], [9.6, 2.961, 5.225], [9.269, 8.086, 5.525], [3.668, 10.654, 2.998], [10.492, 3.356, 2.345], [6.625, 5.704, 3.148], [1.817, 0.343, 1.044], [1.634, 2.928, 2.823], [6.703, 9.277, 9.102], [8.251, 5.373, 5.462], [2.758, 11.632, 9.976], [10.688, 8.282, 8.333], [9.082, 10.056, 3.545], [2.529, 0.264, 6.906], [7.78, 0.593, 5.318]], "Zr": [[5.023, 2.12, 9.477], [3.332, 4.578, 7.167], [6.328, 5.98, 8.644], [6.721, 9.97, 1.404]]}}, "structure_relaxed_by_dft": {"cubic_cell_side_angstrom": 11.757, "positions_angstrom": {"Ge": [[4.617, 1.192, 4.931], [6.868, 0.318, 7.986], [10.875, 0.296, 2.325], [5.086, 7.815, 11.138], [6.398, 7.631, 5.548], [2.221, 8.384, 10.514], [7.39, 3.706, 10.691], [8.164, 0.818, 11.053], [10.735, 7.725, 11.184], [3.469, 9.13, 5.672]], "O": [[2.739, 7.593, 9.033], [10.05, 1.8, 1.994], [10.108, 9.338, 11.432], [2.853, 3.946, 2.871], [3.272, 9.361, 3.948], [7.072, 0.902, 9.654], [0.728, 7.794, 11.244], [7.066, 4.119, 8.998], [2.389, 7.933, 6.286], [6.382, 10.409, 7.977], [9.924, 7.945, 6.966], [10.0, 9.052, 4.463], [5.723, 1.564, 7.647], [7.927, 9.786, 10.039], [9.888, 10.652, 2.295], [1.269, 2.46, 4.352], [7.433, 11.653, 0.565], [9.615, 4.341, 1.434], [1.102, 0.484, 6.174], [2.123, 0.632, 11.244], [0.245, 11.718, 1.073], [9.202, 6.552, 4.94], [8.072, 5.222, 11.25], [8.584, 2.507, 11.21], [8.314, 2.031, 4.858], [4.943, 2.594, 3.972], [5.836, 3.027, 11.099], [0.302, 3.567, 2.138], [3.238, 10.604, 6.577], [3.849, 4.581, 5.214], [2.246, 0.377, 8.488], [5.237, 4.926, 2.824], [1.732, 5.724, 7.467], [10.823, 2.098, 5.833], [3.683, 3.31, 8.637], [6.174, 7.087, 3.91], [5.142, 10.459, 2.368], [5.052, 8.516, 6.129], [7.615, 6.011, 1.925], [8.529, 11.255, 4.425], [10.262, 7.25, 9.542], [7.858, 9.258, 2.828], [4.307, 0.342, 10.005], [0.485, 8.13, 8.028], [9.607, 11.755, 10.481], [10.132, 3.664, 3.884], [6.192, 8.223, 0.65], [7.768, 8.686, 5.673], [7.424, 4.766, 4.207], [9.051, 4.168, 6.187], [8.207, 0.39, 6.878], [3.509, 1.464, 6.29], [6.162, 0.395, 5.157], [2.647, 10.875, 1.738], [2.077, 1.664, 1.916], [5.471, 6.313, 10.373], [7.044, 7.846, 8.472], [10.323, 9.777, 8.827], [4.669, 5.849, 7.606], [3.432, 7.955, 11.699], [2.293, 10.082, 10.145], [3.605, 0.175, 3.949], [7.086, 6.121, 6.409], [5.345, 9.167, 10.02], [11.549, 0.338, 3.937], [9.906, 6.776, 0.621]], "Si": [[9.508, 10.173, 10.177], [4.219, 4.041, 3.744], [8.8, 5.612, 0.888], [0.315, 1.355, 5.081], [1.844, 7.321, 7.692], [9.588, 2.952, 5.223], [9.272, 8.07, 5.519], [3.668, 10.638, 2.984], [10.464, 3.345, 2.335], [6.611, 5.706, 3.15], [1.814, 0.337, 1.039], [1.627, 2.919, 2.817], [6.678, 9.28, 9.098], [8.235, 5.359, 5.465], [2.765, 11.619, 9.959], [10.681, 8.268, 8.327], [9.072, 10.031, 3.542], [2.532, 0.273, 6.897], [7.775, 0.582, 5.314]], "Zr": [[5.017, 2.133, 9.469], [3.323, 4.564, 7.148], [6.315, 5.971, 8.624], [6.734, 9.95, 1.392]]}}, "run_times": ["melt and quench on the learned potential PET-MAD-S 1.6 (with VASP's single points, to correct its pressure), 6 runs (99 to 102 atoms): 6,222 to 9,778 s each on 4 vCPUs (Intel Xeon).", "r²SCAN+rVV10 relaxation in VASP, 6 runs (99 to 102 atoms): 597 to 1,564 s each on 16 vCPUs (AMD EPYC, Intel Xeon).", "r²SCAN response to a field in VASP, 4 runs (99 to 102 atoms): 1,036 to 3,327 s each on 16 vCPUs (AMD EPYC, Intel Xeon).", "r²SCAN response to a field in VASP (again, by damped steps, as the Born charges had missed their sum rule), 2 runs (99 atoms): 2,023 to 2,431 s each on 16 vCPUs (AMD EPYC).", "r²SCAN+rVV10 force constants in VASP, 4 runs (99 to 102 atoms): 1,249 to 1,879 s each on 16 vCPUs (AMD EPYC).", "r²SCAN+rVV10 elastic constants in VASP, 5 runs (99 to 102 atoms): 1,702 to 2,942 s each on 16 vCPUs (AMD EPYC, Intel Xeon).", "HSE06 levels in VASP, 4 runs (99 to 102 atoms): 169 to 314 s each on 16 vCPUs (AMD EPYC, Intel Xeon).", "r²SCAN optical spectrum in VASP, 4 runs (99 to 102 atoms): 499 to 917 s each on 16 vCPUs (AMD EPYC, Intel Xeon).", "r²SCAN+rVV10 elastic constants in VASP, with no result: 3,984 s on 16 vCPUs (AMD EPYC)."]}